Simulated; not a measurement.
{"formula": "Rh3PdSn2", "space_group": "Pmc2_1", "property": "optical response and colour of a metal", "method": {"name": "r²SCAN", "program": "dft", "known_error": "In our tests on 21 metals, its reflectance near 633 nm missed the measured one by 4 percentage points in the median, but by 19 to 28 in copper, TiN and AuAl₂, and in an earlier test by 38 in VN."}, "notes": ["The spectrum is that of independent particles, without local fields or spin–orbit coupling. The free electrons' damping isn't calculated, but taken as 0.1 eV. The transitions between bands are smeared by 0.1 eV, and their lifetimes, which would smooth peaks and dips, are left out.", "A reflectance is a flat surface's at normal incidence, and the colour is that of its mirror reflection in daylight. They and ε are means over polarisations. The film is free-standing and has that mean ε, and the sunlight is AM1.5G. The sphere is far smaller than the wavelength, and a value for a range is a mean over photon energy.", "The lowest plasmon is taken as the first energy at which ε₁ rises through zero with an ε₂ under 2, or under 5 if that zero is sharp. The strongest peak of energy loss can lie far higher. Over 8 eV ε₁ often grazes zero, so the plasmon can be many eV wide, and another zero could have counted. Its energy hasn't been tested against measurement."], "structure": {"cell": {"a": 4.297, "b": 8.004, "c": 5.571}, "sites": [["Rh", "2a", 0, 0.0277, 0], ["Rh", "2a", 0, 0.3202, 0.3592], ["Rh", "2b", 0.5, 0.1804, 0.7101], ["Pd", "2b", 0.5, 0.4733, 0.0726], ["Sn", "2a", 0, 0.3458, 0.8368], ["Sn", "2b", 0.5, 0.1463, 0.2367]], "relaxed_in": "r²SCAN", "starting_structure": "a calculated one from the Alexandria database"}, "values": {"unscreened_plasma_energy_of_free_electrons_eV": 2.88, "least_unscreened_plasma_energy_over_polarisations_eV": 2.46, "polarisation_of_plasmon_and_onset": "along b", "lowest_plasmon_eV": 19.33, "interband_onset_eV": null, "reflectance_percent": {"450 nm": 51, "550 nm": 54, "633 nm": 57, "650 nm": 58}, "permittivity_at_633_nm": {"ε1": -3.9, "ε2": 19}, "interband_ε2": {"0.5 eV": 75, "0.75 eV": 52, "1 eV": 44, "1.25 eV": 39, "1.5 eV": 31, "2 eV": 19, "3 eV": 11, "5 eV": 8.0}, "plasmonic_quality_−ε1/ε2_at_633_nm": 0.2, "colour_CIELAB": {"L*": 79, "a*": 1, "b*": 4, "C*": 4}, "sunlight_absorbed_by_an_opaque_piece_percent": 40, "daylight_through_a_10_nm_film_percent": 26, "width_of_hyperbolic_range_eV": 0.0, "absorption_of_a_small_sphere_in_water_um2_per_um3": {"400 to 700 nm": 18, "700 to 1350 nm": 4.2}, "mean_interband_ε2_from_800_to_2500_nm": 47}, "ground_state": {"method": "r²SCAN", "program": "dft", "energy_above_hull_meV_per_atom": 0, "magnetic_order": "none"}, "notes_on_the_results": {"notes": ["The free electrons' plasma energy is 2.88 eV (2.5 along a, 3.5 along b and 2.5 along c). The plasmon is given for light polarised along b, where the crystal conducts best. That polarisation's ε₁ first rises through zero at 3.49 eV, but with an ε₂ of 7.3 that is too damped to count as a plasmon. The lowest zero that is sharp, or has little loss, is the plasmon at 19.33 eV.", "For light polarised along b, the ε₂ of the transitions between bands is already over 1 at 0.3 eV, the lowest energy that is looked at, so no onset is given. A clear window, in which it stays under 1 just above the plasmon, is looked for only where the plasmon lies under 5 eV.", "At 633 nm, depending on the polarisation, it reflects 55% along a, 61% along b and 56% along c, a contrast of 5 points by the unrounded values.", "The absorption of a small sphere of it in water has no strong, clear peak between 0.5 and 5 eV, but rises to 47 μm² per μm³ by 5 eV. The sphere's plasmon needs ε₁ near −3.5 and a small ε₂.", "From 0.3 eV, the lowest energy that is looked at, to 1.55 eV, ε₁ is negative for one polarisation and positive for another, and that is the widest of several such stretches. But to count as hyperbolic it has to be larger in size than ε₂ in both, and no such range is 0.05 eV wide. Within that stretch it comes nearest at 0.84 eV, where ε is 15 + 33i along a, −19 + 56i along b and 3.5 + 51i along c."]}, "run_times": {"this_property": ["r²SCAN single point with independent-particle optics (12 atoms, 320 k-points, 160-point k-mesh for the optics, 197 bands, k·p interpolation between the k-points): 3.8 min on 4 vCPUs (AMD EPYC)."]}}